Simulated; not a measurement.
{"formula": "CaLa2S2F4", "space_group": "I4/mmm", "property": "refractive index and optical absorption", "method": {"name": "r²SCAN by independent particles, moved to HSE06's gap, without excitons, local fields, phonons or spin–orbit coupling", "program": "dft", "known_error": "In our tests on 54 crystals with direct gaps over 1.2 eV, it missed the refractive index measured below the gap by 3% on average, while Abbe numbers were about a quarter too high, and absorption near the edge was often only half the measured."}, "notes": ["r²SCAN misplaces the f levels of La, so the transitions from or to them are unreliable.", "The onsets share the error of HSE06's gap. In our tests on 150 semiconductors to which it gave 1 to 4 eV, HSE06 missed the measured gap by 0.3 eV on average, and was up to about 1 eV too narrow in ionic ones.", "Coordinates of k are in the reciprocal axes of the conventional cell.", "The remaining notes are on the crystal's structure and ground state.", "The gap in r²SCAN is typically 20 to 30% too narrow, by our tests."], "caution": "Some of these results are doubtful; see the notes after them.", "structure": {"cell": {"a": 3.995, "c": 19.458}, "sites": [["Ca", "2a", 0, 0, 0], ["La", "4e", 0, 0, 0.3482], ["S", "4e", 0, 0, 0.1956], ["F", "8g", 0, 0.5, 0.0675]], "relaxed_in": "r²SCAN", "starting_structure": "a calculated one, made by putting other elements into a structure from the Materials Project or the Crystallography Open Database and relaxing it with the learned potential PET-OMat"}, "values": {"refractive_index_at_long_wavelengths": 2.09, "electronic_permittivity": 4.38, "refractive_index_at_589_nm": 2.17, "refractive_index_at_589_nm_by_polarisation": {"across c": 2.23, "along c": 2.06}, "birefringence_at_long_wavelengths": 0.129, "birefringence_at_589_nm": 0.161, "abbe_number": null, "onset_of_direct_absorption_at_1_per_μm_eV": 3.38, "onset_above_band_gap_eV": 0.72, "onset_of_direct_absorption_at_10_per_μm_eV": 4.41, "direct_absorption_at_589_nm_per_μm": 0, "efficiency_of_an_ideal_solar_cell_0.5_μm_thick_by_direct_absorption_percent": 2.4}, "ground_state": {"method": "r²SCAN", "program": "dft", "energy_above_hull_meV_per_atom": 5, "magnetic_order": "none"}, "notes_on_the_results": {"notes": ["Every transition is moved up by 0.50 eV, which makes the least direct gap 2.66 eV, as in HSE06. That is also its band gap.", "The transition across r²SCAN's least direct gap, at the zone-boundary point k = (0, 0, 1), is forbidden or nearly so: its Kane energy 2|p|²/m is under 0.01 eV. The first transition at that point whose mean Kane energy is 1 eV or more lies 0.82 eV higher.", "Direct absorption that is under 1 per μm, but can still matter in a thick piece, begins at the least direct gap of 2.66 eV.", "Some polarisation reaches 1 per μm at 3.36 eV, and at 4.37 eV all of them do, a spread of 1.00 eV. By axis, it is first reached at 3.36 eV across c and 4.37 eV along c.", "Up to 10 eV, the mean ε₂, smoothed, has peaks of 4.2 at 5.7 eV and 7.9 at 7.1 eV.", "The mean index rises by 0.0665 from 656 to 486 nm, for an Abbe number of 17.6, which doesn't count, since the crystal absorbs at or near those wavelengths.", "Sunlight (AM1.5G) offers 4.4 mA/cm² above the band gap of 2.66 eV, of which a film 500 nm thick on a mirror, with no reflection at its front, absorbs 1.1. With only the radiative loss of a perfect absorber with that gap, a film's efficiency would be 2.4%.", "Spin–orbit coupling, which is left out, narrows the band gap by 0.05 eV, and may move the onsets by as much."]}, "run_times": {"this_property": ["HSE06 single point with band energies (9 atoms, 64 k-points, bands at 1 k-point): 21 s on 16 vCPUs (AMD EPYC).", "r²SCAN single point with independent-particle optics, 2 runs (9 atoms, 100 k-points): 10 s (1 k-point for the optics, 44 empty bands) and 2.1 min (61 empty bands) on 4 vCPUs (AMD EPYC).", "Together these used 15 vCPU-minutes."]}}